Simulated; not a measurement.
{"material": "Pm-3m TiIr₃(111) on P-3m1 TiSe₂(0001)", "family": "joints between two conductors", "design": {"substrate": "TiSe2", "film": "TiIr3", "fit": 1}, "method": "One abrupt interface between two stoichiometric slabs in vacuum, at 0 K, with the film strained to the substrate. Indices are on the axes of each space group's standard setting. Each crystal was relaxed beforehand in r²SCAN+rVV10 in VASP. The learned potential PET-MAD ranked its faces and endings, and with D3 chose the arrangement, and but for magnetic metals and some other magnets set the film's thinning and inner displacements and each slab's far face, which DFT holds as they are. r²SCAN+rVV10 in our DFT code (PAW, 480 eV, dipole correction) relaxed up to 6 Å on each side of the interface, and the same atoms of each slab alone, for up to three pairs of endings. The values are those of the pair with the highest work of separation less the cost of its two cuts, which is the potential's less what the bare slabs gain in DFT.", "check_against_measurements": {"summary": "The works were compared with published values for 30 pairs. The 6 pairs of solid elements, whose values rest on estimated surface energies, were 0.27 J/m² off (root mean square), but the 24 of a metal on a carbide, nitride or boride, mostly measured as liquid drops and then raised by 28% (the median by which the solid metals' calculated surface energies exceed their liquids' measured surface tensions), were 1.3 J/m² too high on average, and their differences hardly beat predicting none (1.15 against 1.26 J/m²). The work functions of 41 faces, nearly all of elements, were 0.31 eV off, and 0.11 eV too low on average. Works between other compounds, and the distance, are unchecked. About a fifth of the library was added after this comparison: most of its magnets, ordered alloys and semimetals, every crystal of over 24 atoms, and those with Pr, Nd or a noble gas.", "properties": {"work of separation": {"bar": "missed, with an error in a change of 1.18 J/m², against a bar of 0.45 and 1.44 for predicting no change", "least_change_taken_as_resolved": "1.45 J/m²"}, "contact potential": {"bar": "missed, with an error in a change of 0.41 eV, against a bar of 0.30 and 0.82 for predicting no change", "least_change_taken_as_resolved": "0.45 eV"}}}, "warnings": ["Nothing tests how far the two crystals would react in time, or whether this interface could be grown. Other faces, endings or oxygen contents can give very different values."], "caution": "Some of these results are doubtful; see the notes after them.", "substrate": {"formula": "TiSe2", "space_group": "P-3m1", "lattice_lengths_A": [3.546, 3.546, 6.074], "face": "(0001)", "cells_in_the_ending": 1, "outer_planes_before_relaxing": "Se, Ti at 1.5 Å", "on_the_relaxed_bare_face": "each element's outermost atom lies at a depth of 0.0 Å for Se and 1.5 Å for Ti", "bare_work_function_eV": 5.51}, "film": {"formula": "TiIr3", "space_group": "Pm-3m", "lattice_lengths_A": [3.841, 3.841, 3.841], "face": "(111)", "cells_in_the_ending": 1, "outer_planes_before_relaxing": "TiIr₃, TiIr₃ at 2.2 Å", "on_the_relaxed_bare_face": "each element's outermost atom lies at a depth of 0.0 Å for Ir and 0.0 Å for Ti", "note": "The lattice lengths are the unstrained crystal's, and the bare levels the strained film's.", "bare_work_function_eV": 5.13}, "fit": "3 cells of TiIr₃(111) on 7 of TiSe₂(0001), with [11-2] along [5-4-10], in 76.2 Å² and 114 atoms; the film is strained by −0.3% and −0.3% in the plane and +0.3% along its normal", "values": {"work_of_separation_J_per_m2": 1.69, "shortest_distance_across_A": 2.45, "contact_potential_eV": -0.38}, "standard_errors": {}, "definitions": {"work_of_separation_J_per_m2": "The energy to part the interface into two relaxed slabs, with the film still strained.", "shortest_distance_across_A": "The shortest distance between an atom of the substrate and one of the film.", "contact_potential_eV": "The film's work function less the substrate's, on the bare faces that join."}, "search": ["the learned potential PET-MAD, with D3's dispersion, relaxed 32 placings, and has a work of separation of 2.05 J/m² for this one", "TiSe₂ ends, before relaxing and in one cell of its face, in Se, Ti at 1.5 Å", "TiIr₃ ends, before relaxing and in one cell of its face, in TiIr₃, TiIr₃ at 2.2 Å"], "other_endings": [], "bonding": "shortest distance across 2.45 Å (Ir–Se, the film's atom first); contacts within 1.17 times their covalent radii and 0.7 Å of both atoms' shortest: Ir–Se 11.8 per nm² at 2.45–2.87 Å, Ti–Se 5.2 per nm² at 2.59–3.11 Å", "structure": {"cell_A": [[-1.773, 9.213, 0.0], [-7.092, -6.142, 0.0], [0.0, 0.0, 35.84]], "symbols": "Se Ti Se Se Ti Se Se Ti Se Se Ti Se Se Ti Se Se Ti Se Se Ti Se Se Ti Se Se Ti Se Se Ti Se Se Ti Se Se Ti Se Se Ti Se Se Ti Se Ti Ir Ir Ir Ti Ir Ir Ir Ti Ir Ir Ir Ti Ir Ir Ir Ti Ir Ir Ir Ti Ir Ir Ir Ti Ir Ir Ir Ti Ir Ir Ir Ti Ir Ir Ir Ti Ir Ir Ir Ti Ir Ir Ir Ti Ir Ir Ir Ti Ir Ir Ir Ti Ir Ir Ir Ti Ir Ir Ir Ti Ir Ir Ir Ti Ir Ir Ir Ti Ir Ir Ir", "substrate_atoms": 42, "positions_from_the_learned_potential_A": [[-3.55, -2.05, 6.73], [-5.33, -3.08, 8.25], [-5.32, -1.02, 9.77], [-3.48, -2.02, 12.69], [-5.31, -3.06, 14.03], [-5.37, -1.03, 15.62], [-5.32, 1.02, 6.73], [-7.1, -0.01, 8.25], [-7.1, 2.05, 9.77], [-5.31, 1.11, 12.75], [-7.12, -0.02, 14.09], [-7.16, 2.07, 15.91], [-1.78, 1.02, 6.73], [-3.55, -0.01, 8.25], [-3.55, 2.05, 9.77], [-1.77, 0.98, 12.72], [-3.6, 0.03, 14.17], [-3.53, 2.02, 15.89], [-3.55, 4.09, 6.73], [-5.33, 3.06, 8.25], [-5.32, 5.12, 9.77], [-3.6, 4.1, 12.74], [-5.29, 3.13, 14.37], [-5.36, 5.29, 15.77], [-7.09, 4.09, 6.73], [-1.78, 9.2, 8.25], [-7.1, -4.09, 9.77], [-7.09, 4.02, 12.76], [-0.03, 0.02, 14.3], [-7.06, -4.01, 15.69], [-7.09, -2.05, 6.73], [-1.78, 3.06, 8.25], [-1.78, 5.12, 9.77], [-7.12, -2.04, 12.58], [-1.75, 3.06, 14.07], [-1.69, 4.99, 15.69], [-1.78, 7.17, 6.73], [-3.55, 6.13, 8.25], [-1.78, -1.02, 9.77], [-1.8, 7.21, 12.74], [-3.49, 6.12, 14.23], [-1.8, -1.08, 15.94], [-5.13, -4.18, 29.01], [-1.6, -1.12, 29.11], [-4.23, -1.62, 29.11], [-4.25, 5.56, 29.11], [-2.78, -2.13, 26.99], [-6.32, -5.2, 26.93], [-5.43, 4.53, 26.93], [-5.43, -2.64, 26.93], [-5.73, -1.1, 24.71], [-3.95, -3.15, 24.71], [-6.61, -3.66, 24.71], [-3.07, -0.59, 24.71], [-5.14, -4.18, 22.53], [-1.59, -1.11, 22.49], [-4.25, -1.62, 22.5], [-4.25, 5.55, 22.49], [-2.77, -2.12, 20.23], [-6.32, -5.19, 20.26], [-5.43, 4.53, 20.26], [-5.43, -2.64, 20.27], [-5.73, -1.11, 18.16], [-3.96, -3.18, 18.1], [-6.63, -3.66, 18.08], [-3.07, -0.6, 18.12], [-1.59, 6.06, 29.01], [-5.15, 2.98, 29.11], [-7.78, 2.47, 29.11], [-6.03, 0.44, 29.11], [-6.32, 1.97, 26.99], [-2.78, 5.04, 26.93], [-7.2, -0.59, 26.93], [-1.89, 7.6, 26.93], [-0.41, -0.08, 24.71], [-7.5, 0.94, 24.71], [-3.07, 6.57, 24.71], [-6.62, 3.5, 24.71], [-1.59, 6.06, 22.53], [-5.14, 2.99, 22.49], [-7.8, 2.48, 22.48], [-6.03, 0.43, 22.5], [-6.33, 1.97, 20.24], [-2.77, 5.04, 20.25], [-7.2, -0.6, 20.28], [-1.88, 7.6, 20.26], [-0.4, -0.05, 18.14], [-7.47, 0.94, 18.12], [-3.07, 6.6, 18.1], [-6.61, 3.47, 18.1], [-3.36, 0.94, 29.01], [-6.92, -2.14, 29.11], [-2.46, 3.49, 29.11], [-0.71, 1.47, 29.11], [-1.0, 2.99, 26.99], [-4.55, -0.08, 26.93], [-1.88, 0.43, 26.93], [-3.66, 2.48, 26.93], [-3.96, 4.01, 24.71], [-2.18, 1.97, 24.71], [-4.84, 1.46, 24.71], [-1.3, 4.53, 24.71], [-3.37, 0.94, 22.54], [-6.91, -2.13, 22.5], [-2.48, 3.5, 22.49], [-0.7, 1.45, 22.48], [-0.99, 3.0, 20.25], [-4.54, -0.08, 20.28], [-1.87, 0.44, 20.26], [-3.65, 2.48, 20.28], [-3.96, 4.03, 18.17], [-2.19, 1.99, 18.12], [-4.83, 1.45, 18.13], [-1.3, 4.56, 18.09]], "relaxed_positions_A": [[-3.55, -2.05, 6.73], [-5.33, -3.08, 8.25], [-5.32, -1.02, 9.77], [-3.43, -2.02, 12.76], [-5.22, -3.09, 14.15], [-5.28, -1.02, 15.69], [-5.32, 1.02, 6.73], [-7.1, -0.01, 8.25], [-7.1, 2.05, 9.77], [-5.26, 1.1, 12.78], [-7.04, -0.0, 14.19], [-7.12, 2.09, 15.93], [-1.78, 1.02, 6.73], [-3.55, -0.01, 8.25], [-3.55, 2.05, 9.77], [-1.72, 0.98, 12.72], [-3.53, 0.04, 14.23], [-3.4, 2.07, 15.85], [-3.55, 4.09, 6.73], [-5.33, 3.06, 8.25], [-5.32, 5.12, 9.77], [-3.54, 4.12, 12.76], [-5.24, 3.11, 14.37], [-5.24, 5.22, 15.83], [-7.09, 4.09, 6.73], [-1.78, 9.2, 8.25], [-7.1, -4.09, 9.77], [-7.02, 4.04, 12.78], [0.02, 0.03, 14.27], [-7.02, -4.02, 15.71], [-7.09, -2.05, 6.73], [-1.78, 3.06, 8.25], [-1.78, 5.12, 9.77], [-7.01, -2.02, 12.67], [-1.71, 3.07, 14.08], [-1.65, 4.99, 15.72], [-1.78, 7.17, 6.73], [-3.55, 6.13, 8.25], [-1.78, -1.02, 9.77], [-1.71, 7.21, 12.77], [-3.43, 6.15, 14.27], [-1.72, -1.04, 15.96], [-5.19, -4.19, 29.06], [-1.66, -1.13, 29.15], [-4.29, -1.63, 29.15], [-4.31, 5.55, 29.15], [-2.84, -2.14, 27.03], [-6.38, -5.21, 26.98], [-5.49, 4.52, 26.98], [-5.49, -2.65, 26.98], [-5.79, -1.11, 24.76], [-4.01, -3.16, 24.76], [-6.67, -3.67, 24.76], [-3.13, -0.6, 24.76], [-5.2, -4.19, 22.58], [-1.65, -1.11, 22.53], [-4.31, -1.63, 22.54], [-4.31, 5.54, 22.53], [-2.83, -2.13, 20.28], [-6.37, -5.21, 20.31], [-5.48, 4.52, 20.31], [-5.49, -2.65, 20.31], [-5.79, -1.15, 18.22], [-4.02, -3.19, 18.14], [-6.69, -3.69, 18.11], [-3.14, -0.61, 18.14], [-1.65, 6.05, 29.06], [-5.21, 2.97, 29.15], [-7.84, 2.46, 29.15], [-6.09, 0.44, 29.15], [-6.38, 1.96, 27.03], [-2.83, 5.03, 26.98], [-7.26, -0.6, 26.98], [-1.94, 7.59, 26.98], [-0.47, -0.09, 24.76], [-7.56, 0.93, 24.76], [-3.13, 6.56, 24.76], [-6.67, 3.49, 24.76], [-1.65, 6.05, 22.57], [-5.19, 2.98, 22.53], [-7.86, 2.46, 22.53], [-6.08, 0.42, 22.54], [-6.37, 1.94, 20.31], [-2.84, 5.03, 20.3], [-7.25, -0.62, 20.33], [-1.94, 7.6, 20.3], [-0.45, -0.07, 18.18], [-7.51, 0.92, 18.16], [-3.13, 6.59, 18.13], [-6.64, 3.46, 18.16], [-3.42, 0.93, 29.06], [-6.98, -2.15, 29.15], [-2.52, 3.48, 29.15], [-0.77, 1.46, 29.15], [-1.06, 2.98, 27.03], [-4.61, -0.09, 26.98], [-1.94, 0.42, 26.98], [-3.72, 2.47, 26.98], [-4.01, 4.0, 24.76], [-2.24, 1.96, 24.76], [-4.9, 1.45, 24.76], [-1.36, 4.52, 24.76], [-3.42, 0.93, 22.57], [-6.97, -2.14, 22.54], [-2.54, 3.5, 22.54], [-0.76, 1.44, 22.53], [-1.05, 2.99, 20.3], [-4.6, -0.11, 20.32], [-1.92, 0.42, 20.29], [-3.71, 2.49, 20.33], [-4.01, 4.0, 18.2], [-2.28, 1.98, 18.16], [-4.9, 1.44, 18.21], [-1.36, 4.56, 18.13]], "largest_force_eV_per_A": 0.044}, "notes_on_the_results": {"warnings": ["TiSe₂ has few states at its Fermi level, which its faces, strain or doping can therefore move, and it's calculated without spin–orbit coupling."]}, "run_times": ["structure search with the learned potential PET-MAD and D3 (114 atoms): 130 s on 16 vCPUs (Intel Xeon).", "r²SCAN+rVV10 relaxation of a slab in our DFT code, 3 runs (42 to 114 atoms): 52 to 690 s each on 16 vCPUs (Intel Xeon).", "r²SCAN+rVV10 single point of a slab in our DFT code (114 atoms): 263 s on 60 vCPUs (AMD EPYC).", "r²SCAN+rVV10 single point of a slab in our DFT code, 2 runs (42 to 72 atoms): 178 to 185 s each on 16 vCPUs (Intel Xeon)."]}